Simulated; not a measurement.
{"formula": "NaCu2TaS4", "space_group": "Ama2", "property": "relaxed structure and formation energy", "method": {"name": "r²SCAN", "program": "dft", "known_error": "On compounds other than oxides and halides in our tests, it missed measured formation enthalpies by 0.06 eV per atom and volumes by 1.6% on average. Its competing phases and elements may have used any of our builds. Put on one zero, their energies agreed within 0.13 meV per atom in nine of ten, but about one magnetic run in fifty ended in another state."}, "notes": ["The values with spin–orbit coupling rest on a further run, with no atom moved. All the others leave it out.", "The hull is built from a list of measured and predicted phases of these elements, in the same method. Most of those were relaxed by a learned potential and then loosely by DFT, which in a few left the potential's cell as it was.", "In our tests the cohesive energies of 22 transition metals missed by 0.4 eV per atom on average, and a compound carries its elements' errors in proportion.", "A label such as Cu1 counts that element's sites, in the structure's order.", "The formation energy is relative to bcc Na, fcc Cu, bcc Ta and orthorhombic S₈.", "Our list of phases has no other structure of this formula, so none was compared.", "r²SCAN puts Cu's and Ag's filled d levels too high, so such a compound's gap is typically 0.6 to 1.1 eV too narrow, and can close."], "caution": "Some of these results are doubtful; see the notes after them.", "structure": {"cell": {"a": 7.551, "b": 18.39, "c": 5.546}, "sites": [["Na", "4b", 0.25, 0.1716, 0], ["Cu", "4a", 0, 0, 0.0772], ["Cu", "4b", 0.25, 0.3965, 0.0637], ["Ta", "4b", 0.25, 0.3901, 0.5615], ["S", "4b", 0.25, 0.2936, 0.3075], ["S", "4b", 0.25, 0.4955, 0.3285], ["S", "8c", 0.0056, 0.3956, 0.8088]], "relaxed_in": "r²SCAN", "before_relaxation": {"source": "a guess, made by putting other elements into a known structure and scaling its cell", "space_group": "Ama2", "cell": {"a": 7.495, "b": 18.407, "c": 5.542}, "sites": [["Na", "4b", 0.25, 0.1817, 0], ["Cu", "4a", 0, 0, 0.2612], ["Cu", "4b", 0.25, 0.3928, 0.2424], ["Ta", "4b", 0.25, 0.3885, 0.7422], ["S", "4b", 0.25, 0.2897, 0.4912], ["S", "4b", 0.25, 0.4934, 0.5048], ["S", "8c", 0.0009, 0.3929, 0.9869]]}}, "values": {"formation_energy_eV_per_atom": -0.904, "energy_above_hull_meV_per_atom": 28, "cohesive_energy_eV_per_atom": 4.48, "band_gap_eV": 2.19, "gap_is_direct": false, "least_direct_gap_eV": 2.21, "density_g_per_cm3": 3.96, "volume_Å3_per_atom": 24.07, "magnetic_order": "none", "formation_energy_with_spin_orbit_eV_per_atom": -0.902, "band_gap_with_spin_orbit_eV": 2.17, "least_direct_gap_with_spin_orbit_eV": 2.19, "dimensions_of_bonding": 3, "is_polar": true, "nearest_neighbours_Å": {"Ta–S": 2.27, "Cu–S": 2.31, "Na–S": 2.82}, "neighbours": {"Na": "4 S (1 at 2.82, 2 at 2.86 and 1 at 3.38 Å) [NaS₄, all to one side, with angles of 76, 85, 89 and 159°; 2 more S at 3.98 Å]", "Cu1 and Cu2": "4 S at 2.31 to 2.34 Å and 2 Ta at 2.76 to 2.79 Å [CuS₄ tetrahedron, angles 105 to 113°]", "Ta": "4 S (1 at 2.27, 2 at 2.30 and 1 at 2.33 Å) and 4 Cu (1 at 2.76, 2 at 2.77 and 1 at 2.79 Å) [TaS₄ tetrahedron, angles 107 to 114°]", "S1": "1 Ta at 2.27 Å, 1 Cu at 2.33 Å (Ta–S–Cu 74°) and 1 Na at 2.82 Å", "S2": "1 Ta at 2.33 Å, 3 Cu at 2.34 Å and 1 Na at 3.38 Å", "S3": "1 Ta at 2.30 Å, 2 Cu at 2.31 and 2.33 Å and 1 Na at 2.86 Å"}, "shortest_distances_of_other_pairs_Å": {"Na–Cu": 3.7, "Cu–Cu": 3.78, "Na–Ta": 3.96}, "lowest_mixture_of_other_formulas": [{"formula": "Cu3TaS4", "space_group": "P-43m", "share_of_atoms": 0.667, "formation_energy_eV_per_atom": -0.722, "structure_is_from": "the Materials Project"}, {"formula": "Na3TaS4", "space_group": "Fdd2", "share_of_atoms": 0.333, "formation_energy_eV_per_atom": -1.355, "structure_is_from": "the Materials Project"}], "energy_above_that_mixture_meV_per_atom": 28}, "notes_on_the_results": {"notes": ["DFT reaches this structure both by itself and after a learned potential has taken the relaxation's first steps. No distortion of lower symmetry was looked for, except any that an order of spins or orbitals brings, so the crystal may be unstable against one.", "The crystal's relaxation moved far from the starting structure.", "Through its 4 S, Na shares edges with 2 Cu, and corners with 4 Cu and 4 Ta. Through its 4 S, Cu1 shares edges with 2 Na and 2 Ta, and corners with 6 Cu (Cu–S–Cu 108 to 113°). Through its 4 S, Cu2 shares edges with 2 Ta, and corners with 4 Na and 4 Cu (Cu–S–Cu 110 to 113°). Through its 4 S, Ta shares edges with 4 Cu, and corners with 4 Na.", "No moments survive from a start with parallel spins.", "The band gap is indirect, from the zone-boundary point k = (0, 1, 0) to a point near k = (0, 0, 0.49). The least direct gap lies at the zone-boundary point k = (0, 0.5, 0.5). Here k is in the reciprocal axes of the conventional cell."]}, "run_times": {"relaxation_and_ground_state": ["The learned potential PET-MAD, first guess at the structure, which DFT may not use (16 atoms): 18 s on 4 vCPUs (AMD EPYC).", "r²SCAN single point, 4 runs (16 atoms): from 11 s (24 k-points) to 63 s (135 k-points) on 4 vCPUs (Intel Xeon), summing to 2.5 min.", "r²SCAN relaxation, 2 runs (16 atoms, 24 k-points): 36 s (6 steps) and 40 s (7 steps) on 4 vCPUs (Intel Xeon).", "r²SCAN single point with band energies (16 atoms, 24 k-points, bands at 51 k-points): 23 s on 16 vCPUs (Intel Xeon).", "r²SCAN single point with band energies (16 atoms, 24 k-points, bands at 18 k-points): 22 s on 4 vCPUs (Intel Xeon).", "r²SCAN+SOC single point with band energies (16 atoms, 24 k-points, bands at 10 k-points): 26 s on 16 vCPUs (Intel Xeon).", "Together these used 31 vCPU-minutes."]}}